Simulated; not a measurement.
{"material": "amorphous Si₆₁H₁₆B₁₅O₈ at 2.380 g/cm³", "family": "covalent amorphous films", "design": {"base": "Si", "second": "O", "second_percent": 8, "third": "H", "third_percent": 16, "fourth": "B", "fourth_percent": 15, "packing": 104}, "nominal_atomic_percent": {"B": 15.0, "H": 16.0, "O": 8.0, "Si": 61.0}, "method": "One cell of this glass, which learned potentials quenched from the melt and DFT then relaxed. One cell's values scatter about the glass's. Springs hindered gas molecules from forming while it was hot, and O from bonding to C or H. The density is an input. So fast a quench leaves far more dangling bonds than a real film has, and the composition may really crystallise or unmix. VASP then calculated the cells in r²SCAN+rVV10 at one k-point, without spin. A cell counts as relaxed if no force is over 0.15 eV/Å. A learned potential proposes how the ions follow a strain or a field, and directions in which it slides are pinned. That can leave one cell's modulus a fifth too high. The moduli are Voigt's averages, an upper bound. Neighbours are counted within 0.4 Å of the sum of their covalent radii but not across four-membered rings, and their means are over the atoms other than hydrogen. The mean bond length averages each kind of bond's median, and leaves out bonds to hydrogen. The formation energy is from the elements' crystals and molecules, whose runs had their own cutoff and k-meshes, with no correction. The electrons' responses are plain r²SCAN's. The spectrum is of independent electrons on a finer mesh, with the empty bands raised by HSE06's shift. The index is at 633 nm, from ε∞ in a finite field, with that spectrum's dispersion. A defect's absorption can pull a cell's index below √ε∞.", "check_against_measurements": {"summary": "Against measurements on deposited films, at their measured densities, this method's mean error, and its root-mean-square error in a change, were: Young's modulus 15% high and 31% (9 cases, and 4 with no value); index 31% high and 76% (10 cases, and 7 with no value); dielectric constant κ 4% low and 23% (13 cases, and 1 with no value). Over amorphous materials of all sorts, they were 1% high and 2% for 50 bond lengths, and 1% high and 13% for 53 coordination numbers. The index did no better than predicting no change. No formation energy or thermal conductivity was compared.", "properties": {"Young's modulus": {"bar": "missed, with an error in a change of 31%, against a bar of 22% and 143% for predicting no change", "least_change_taken_as_resolved": "37%"}, "dielectric constant κ": {"bar": "missed, with an error in a change of 23%, against a bar of 15% and 40% for predicting no change", "least_change_taken_as_resolved": "27%"}, "mean bond length": {"bar": "missed, with an error in a change of 2.7% among films, against a bar of 2% and 22% for predicting no change", "least_change_taken_as_resolved": "4%"}, "mean coordination number": {"bar": "missed, with an error in a change of 13% (15% among films), against a bar of 10% and 69% for predicting no change", "least_change_taken_as_resolved": "17%"}}, "failed": {"refractive index": "an error in a change of 76%, against a bar of 3.5% and 18% for predicting no change"}}, "atoms_in_the_cell": {"B": 17, "H": 17, "O": 9, "Si": 67}, "density_g_per_cm3": 2.38, "youngs_modulus_gpa": 117.484, "mean_coordination": 3.968, "mean_bond_length_angstrom": 2.151, "formation_energy_ev_per_atom": -0.065, "pressure_gpa": 3.579, "bulk_modulus_gpa": 83.377, "shear_modulus_gpa": 46.431, "failures": [], "structure_from_the_learned_potential": {"cubic_cell_side_angstrom": 11.582, "positions_angstrom": {"B": [[3.865, 7.372, 11.431], [7.593, 0.185, 9.261], [1.091, 1.213, 10.808], [6.689, 10.973, 10.574], [7.02, 9.236, 10.379], [2.222, 0.439, 2.483], [6.683, 10.32, 8.983], [9.658, 4.369, 4.769], [1.785, 0.997, 4.056], [7.898, 10.165, 11.548], [8.7, 8.789, 10.782], [10.449, 7.222, 3.99], [3.812, 8.761, 7.522], [8.195, 0.196, 10.967], [11.161, 2.938, 7.852], [9.407, 5.969, 4.381], [1.407, 4.308, 4.46]], "H": [[2.242, 9.318, 1.111], [6.181, 8.43, 10.601], [8.855, 8.059, 0.151], [2.218, 1.253, 10.412], [3.543, 7.49, 10.263], [5.389, 7.261, 6.07], [10.935, 5.634, 7.071], [0.232, 0.83, 10.074], [2.164, 3.496, 1.875], [3.104, 8.214, 6.716], [2.177, 8.304, 8.922], [7.295, 9.205, 9.026], [3.942, 10.815, 10.2], [5.673, 10.254, 8.409], [4.719, 1.445, 4.331], [2.381, 9.765, 10.849], [4.078, 6.826, 3.301]], "O": [[4.084, 4.487, 3.082], [1.477, 10.733, 8.697], [5.388, 5.776, 9.319], [0.108, 8.936, 10.072], [4.353, 8.564, 0.422], [4.675, 8.066, 8.282], [5.353, 11.275, 5.934], [2.199, 6.013, 2.139], [3.798, 10.092, 7.674]], "Si": [[9.67, 8.857, 4.771], [4.909, 2.09, 9.858], [6.078, 8.076, 5.023], [8.056, 4.667, 7.618], [7.485, 1.255, 2.998], [0.637, 10.812, 7.271], [2.195, 6.433, 0.526], [6.686, 10.321, 5.71], [9.676, 0.043, 9.516], [4.355, 3.199, 6.268], [5.212, 1.41, 2.937], [7.708, 6.937, 7.66], [6.714, 3.016, 6.562], [10.848, 9.982, 1.434], [4.84, 0.08, 11.001], [0.335, 6.474, 8.083], [5.237, 5.827, 10.967], [10.379, 9.765, 10.688], [2.157, 4.978, 8.386], [0.559, 7.636, 4.961], [9.671, 1.043, 5.582], [10.554, 3.67, 9.624], [2.279, 4.503, 10.77], [11.426, 1.537, 3.986], [10.379, 0.701, 1.934], [10.927, 4.329, 1.369], [7.196, 9.458, 1.703], [7.531, 5.724, 11.462], [7.801, 10.606, 3.662], [1.52, 2.878, 7.427], [10.114, 10.967, 4.009], [10.633, 6.029, 9.944], [4.024, 11.566, 1.634], [3.798, 5.386, 6.789], [5.045, 3.554, 2.119], [1.889, 5.813, 5.516], [3.913, 11.424, 6.73], [8.465, 1.537, 0.879], [5.396, 6.638, 7.948], [2.127, 9.148, 4.215], [6.99, 2.028, 8.757], [7.47, 6.385, 3.912], [0.483, 3.11, 11.287], [11.439, 8.539, 7.018], [7.142, 4.275, 2.912], [10.236, 7.725, 2.072], [3.551, 1.829, 7.994], [10.143, 4.185, 6.687], [8.2, 10.788, 7.501], [11.219, 3.887, 3.666], [8.611, 3.914, 1.072], [11.441, 6.479, 0.494], [8.219, 3.757, 9.796], [7.945, 7.234, 1.785], [8.242, 2.825, 4.735], [2.279, 2.657, 5.126], [0.952, 0.757, 1.072], [10.684, 1.017, 7.66], [1.516, 10.06, 2.169], [4.216, 8.255, 3.651], [9.119, 8.705, 7.019], [8.566, 7.053, 9.812], [2.05, 11.151, 5.4], [2.459, 4.581, 2.865], [4.857, 9.368, 1.723], [1.606, 9.44, 9.671], [4.392, 3.733, 11.407]]}}, "structure_relaxed_by_dft": {"cubic_cell_side_angstrom": 11.582, "positions_angstrom": {"B": [[3.854, 7.482, 11.416], [7.51, 0.096, 9.337], [1.069, 1.146, 10.779], [6.638, 10.885, 10.645], [7.002, 9.138, 10.45], [2.28, 0.482, 2.491], [6.591, 10.217, 9.042], [9.52, 4.173, 4.767], [1.756, 1.097, 4.03], [7.871, 10.095, 0.029], [8.713, 8.776, 10.807], [10.62, 7.085, 3.948], [3.765, 8.774, 7.477], [8.165, 0.112, 10.991], [11.197, 2.943, 7.775], [9.706, 5.745, 4.323], [1.383, 4.421, 4.432]], "H": [[2.297, 9.266, 1.171], [6.198, 8.31, 10.728], [8.94, 8.046, 0.171], [2.158, 1.192, 10.278], [3.663, 7.567, 10.218], [5.472, 7.264, 6.07], [10.914, 5.673, 7.001], [0.142, 0.745, 10.125], [2.093, 3.604, 1.854], [3.039, 8.207, 6.704], [2.174, 8.289, 8.948], [7.158, 9.075, 9.073], [3.853, 10.819, 10.249], [5.54, 10.186, 8.543], [4.725, 1.672, 4.282], [2.377, 9.755, 10.921], [4.078, 6.838, 3.408]], "O": [[4.056, 4.546, 3.039], [1.536, 10.729, 8.739], [5.385, 5.805, 9.32], [0.109, 8.96, 10.082], [4.342, 8.674, 0.415], [4.64, 8.092, 8.249], [5.319, 11.341, 5.91], [2.215, 6.12, 2.092], [3.782, 10.11, 7.586]], "Si": [[9.879, 8.667, 4.881], [4.871, 2.044, 9.887], [6.164, 8.101, 5.049], [8.01, 4.602, 7.713], [7.484, 1.343, 2.986], [0.663, 10.876, 7.345], [2.205, 6.51, 0.471], [6.669, 10.408, 5.725], [9.604, 11.539, 9.43], [4.371, 3.189, 6.258], [5.247, 1.571, 2.895], [7.681, 6.849, 7.75], [6.723, 2.951, 6.599], [10.901, 9.942, 1.455], [4.808, 0.041, 11.035], [0.305, 6.538, 8.059], [5.133, 5.89, 10.955], [10.375, 9.776, 10.684], [2.167, 5.051, 8.295], [0.66, 7.678, 4.979], [9.767, 0.88, 5.623], [10.617, 3.676, 9.555], [2.248, 4.574, 10.688], [11.377, 1.577, 4.057], [10.468, 0.704, 1.993], [10.932, 4.31, 1.251], [7.161, 9.439, 1.785], [7.376, 5.884, 0.059], [7.704, 10.71, 3.657], [1.553, 2.942, 7.384], [9.98, 10.8, 4.008], [10.603, 6.011, 9.905], [4.085, 0.041, 1.687], [3.876, 5.396, 6.754], [4.962, 3.661, 1.985], [1.982, 5.866, 5.494], [3.869, 11.481, 6.703], [8.524, 1.431, 0.894], [5.385, 6.677, 7.952], [2.172, 9.247, 4.251], [6.934, 1.926, 8.781], [7.609, 6.207, 4.011], [0.536, 3.077, 11.192], [11.411, 8.632, 7.047], [7.035, 4.722, 2.254], [10.34, 7.702, 2.063], [3.54, 1.855, 8.008], [10.081, 4.217, 6.723], [8.085, 10.589, 7.633], [11.197, 4.05, 3.605], [8.681, 3.812, 0.733], [11.469, 6.476, 0.426], [8.31, 3.54, 9.818], [8.057, 7.276, 1.925], [8.303, 2.545, 4.877], [2.277, 2.753, 5.094], [1.039, 0.744, 1.061], [10.694, 1.038, 7.718], [1.557, 10.075, 2.164], [4.26, 8.279, 3.699], [9.071, 8.569, 7.051], [8.548, 7.046, 9.902], [1.973, 11.247, 5.411], [2.431, 4.687, 2.834], [4.85, 9.399, 1.776], [1.632, 9.434, 9.721], [4.327, 3.765, 11.312]]}}, "run_times": ["melt and quenches on learned NEPs in LAMMPS, and an anneal on PET-MAD-S 1.6, 6 runs (110 to 115 atoms): 3,017 to 5,046 s each on 4 vCPUs (AMD EPYC, Intel Xeon).", "r²SCAN+rVV10 relaxation in VASP, 6 runs (110 to 115 atoms): 624 to 1,334 s each on 16 vCPUs (AMD EPYC, Intel Xeon).", "r²SCAN response to a field in VASP, with no result, 2 runs: 68 to 71 s each on 16 vCPUs (Intel Xeon).", "r²SCAN+rVV10 elastic constants in VASP, 6 runs (110 to 115 atoms): 814 to 2,216 s each on 16 vCPUs (Intel Xeon).", "HSE06 levels in VASP, 4 runs (111 to 115 atoms): 81 to 116 s each on 16 vCPUs (AMD EPYC, Intel Xeon).", "r²SCAN optical spectrum in VASP, 4 runs (111 to 115 atoms): 496 to 1,134 s each on 16 vCPUs (AMD EPYC, Intel Xeon).", "r²SCAN response to a field in VASP, 2 runs (111 to 115 atoms): 1,021 to 1,461 s each on 16 vCPUs (Intel Xeon).", "r²SCAN+rVV10 force constants in VASP, 2 runs (111 to 115 atoms): 413 to 813 s each on 16 vCPUs (AMD EPYC, Intel Xeon)."]}